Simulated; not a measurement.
{"title": "A matched pair for the selective deposition of Cu: Cu(dmap)₂, with aniline as the inhibitor, on Cu(111) and on SiO₂", "precursor": "Cu(dmap)₂ [bis(1-dimethylamino-2-propoxo)copper]", "inhibitor": "aniline", "co-reactant": "H₂ [hydrogen]", "series": ["Selective deposition: each precursor, after aniline, on two surfaces. The first is bare Cu(111), and the second is amorphous SiO₂ with 4.1 OH per nm²"], "method": "Plane-wave PAW DFT, on periodic slabs. Learned potentials quenched any glass and proposed the poses and paths, and r²SCAN+rVV10 refined the lowest, so it gives the structures, bond lengths and charges. The other functionals' energies are single points on those structures, with hybrids only where the slab has a gap. A lower pose or path may exist, and only a few sorts of first reaction were searched. On a layer those were up to three sorts at what is left of the surface, and one attack on the inhibitor.", "known_errors": "Such calculations failed our test of whether they predict a measured selectivity. A kinetic rule, which we fixed beforehand, turned their energies into a call of growth on one surface, on the other, or with no selectivity. It was right for 22 of 50 published cases (44%), where always saying “no selectivity” is right for 25. Of the 25 selective cases it got 6 and had 3 backwards, and it called 9 of the other 25 selective. Where all the functionals agreed it was right for 19 of 38. On 24 further cases it got 11, as does that same guess. This tests the slabs, the energies and that rule together, and says nothing of any one energy's accuracy. The simpler comparisons of rates that are given here weren't tested themselves, and neither they nor the methods' agreement should be read as a forecast of whether or where a film grows. Each surface is one small, ideal patch, which is taken to stay as it is. A rate is that of the most reactive site that was found, however scarce, so a face with few such sites can seem as reactive as one with many. Steps, grain boundaries, dirt, later reactions, the precursor's decomposition in the gas and the growth of nuclei are left out, so a ratio of first steps' rates isn't a film's selectivity. This method's transition states missed our check against measurements: r²SCAN+rVV10 put 18 of 19, mostly of small molecules on silicon and metals, lower against the gas than experiments do, and was off by 0.38 eV on average (76% of their mean size, or 3.7 decades in a rate at 250 °C), and rev-vdW-DF2 by 0.30 eV (59%). A second check judged r²SCAN+rVV10's mean errors by pass marks that we fixed beforehand. Its measurements are mostly of small molecules, and its desorptions mostly of weakly bound ones, near 200 K. The 55 free-energy barriers to desorption from metals were 22% off, mostly too high, which passes, but is no better than guessing one value for all (rev-vdW-DF2 was 30% off, mostly too low, and misses). Without Au and Ag r²SCAN+rVV10's error is 32%, which would miss. The 31 on bare oxides and graphite were 18% off, which passes (rev-vdW-DF2 was 29% off, and misses). The 20 prefactors of desorption were 1.5 decades off, mostly too high, which only just passes, but is no better than guessing one value for all. The 16 free-energy barriers to a first reaction on metals were 26% off, mostly too low, which misses (rev-vdW-DF2 was 26% off, mostly too low, and misses). The 14 free-energy barriers to a layer's decomposition on metals were 51% off, mostly too high, which misses, and is no better than guessing one value for all (rev-vdW-DF2 was 50% off, and misses). The worst was four times too high, in a perfect layer that left its fragments no free site, and 3 more layers gave no value. The 10 chances that a precursor reacts at a collision were 4.2 decades off, too high in 8, which misses, and is no better than guessing one value for all (rev-vdW-DF2 was 4.0 decades off, too high in 8, and misses). About half of those references are our estimates from the dose that saturates a face, whereas the calculation is for its best site. The 12 chances that H₂ or CH₄ reacts at a collision with a metal were 1.6 decades off, too high in 12, which passes (rev-vdW-DF2 was 1.0 decades off, too high in 10, and passes). The 43 full layers' densities were 27% off, which misses. On metals the outcome was right for 42 of 43 molecules that react on heating, and 18 of 27 that leave whole, which misses. Another 5 of its slowest cases hadn't ended. No rate was checked for a precursor of Mo, Ru or Hf, on a native oxide, or for any precursor on a layer. The SiO₂ slab isn't in its lowest form. The values here count from the slab as it was prepared, unless they say otherwise.", "definitions": "Energies are electronic ones, in eV, with no zero-point term. A binding energy, a top and a reaction energy count from the surface and the molecule apart, and are negative where they lie lower. A reaction's top is its highest saddle, or what stands in for one, and its products may lie higher still. Its barrier is that top above the whole molecule's bound state, as it's given. No barrier was searched between that state and the gas or a path's start, so the desorption barrier is taken as the binding's size. A reaction's values are those of the site where its path was followed, and its product may lie lower at another. A table of the fastest reaction's rates takes each method's own fastest at each temperature. But on a layer each reaction's way in from the gas was followed too, and gives the top where it's the harder step. A layer's loss counts from the intact layer, with any co-reactant apart. It's that of one of the better-held molecules, so a weaker one may go sooner, and the last ones later. A method that has no value for it is given r²SCAN+rVV10's in the fates. Those and the uptakes are a freshly dosed layer's, before any co-reactant. A star marks what is bound to the surface, and ·H a molecule or ligand that has taken up a hydrogen.", "rates": {"about": "Rates are by transition-state theory, from each named method's energies on r²SCAN+rVV10's structures, with a value for each temperature. The spread is the range of the methods' logarithms. rev-vdW-DF2 and optB88-vdW are close kin, so their agreement shows little. Gases are ideal, with their translation, rigid rotation, symmetry number and spin. Calculated vibrations are r²SCAN+rVV10's harmonic ones, of the whole molecule and of the surface's light atoms that it engages. A small imaginary one counts as real, and any under 50 cm⁻¹ is raised to that. Estimated vibrations come from a rule of ours, which turns a gas's rigid motions into soft vibrations and is fitted to calculated ones, so their prefactors are only typical ones. On 919 calculated states, most of them outside that fit, it misses the free energy's thermal part by 12% on average (about 13-fold in a rate at 280 °C), and by far more with bulky ligands, so it's shifted to match a like calculated state where there is one. For a bulky precursor that is bonded or reacting on an insulator's layer, that shift instead comes from fits of ours to how tightly its structure is held, made on about 4,000 calculated states. With each face left out in turn, they miss those states' thermal part by 5% on average (about threefold in a rate at 250 °C). They're less sure in the most crowded states, and at a top that is no saddle. On a conductor's layer the same fits are used, and are less sure, since they were made on insulators. They're corrected there by half of their mean miss on the clean face, for that precursor or else for others. Every site is taken to cover 0.2 nm², to match the calculated one, to ignore its neighbours and to trap each molecule that strikes it while it's empty. Desorption follows from that by detailed balance. “At once” marks a constant over kT/h, about 10¹³ s⁻¹, where this theory fails and no spread is given. A reaction's rate is how fast an unreacted site is converted for good, if that were its only reaction. A product can fall back until its by-product leaves, or until a further step uses it up, which is assumed to take a second. Only the time that a site spends unreacted is counted, so a rate can exceed that step's. A layer's group that leaves as a molecule counts as lost only once it's in the gas. An H atom that splits off an arriving molecule on a metal is assumed not to return. The rate includes the wait for a molecule, so it can't exceed the collisions, and methods that all reach that limit may still differ on the barrier. Tunnelling, other conformers and a weakly bound molecule's free gliding are left out, so the spread isn't the whole error. These are single steps on an ideal face, and not rates of growth.", "celsius": [150, 250, 350], "pressures_Pa": {"precursor": 10, "inhibitor": 100, "co-reactant": 100}}, "surfaces": {"Cu(111)": {"is": "bare Cu(111)", "work_function_eV": {"r²SCAN+rVV10": 4.94}}, "SiO₂": {"is": "amorphous SiO₂ with 4.1 OH per nm²", "note": "This is one patch of 1.5 nm² of one glass, whose sites differ from each other and from other patches'. It has strained small rings, and hollows about 5 Å deep.", "slab's_band_edges_from_the_vacuum_eV": {"r²SCAN+rVV10": {"highest_filled": -8.15, "lowest_empty": -1.93}, "HSE06-D3(BJ)": {"highest_filled": -9.09, "lowest_empty": -1.75}}}}, "precursor_on_the_clean_surfaces": {"Cu(111)": {"cell": "1.48 nm², 108 atoms before the gas, 3×3 k-points and 540 eV", "doubts": ["Some of these results are doubtful; see the notes after them."], "whole_molecule": {"held_by": "2 bonds between its O and the face's Cu and 2 bonds between its Cu and the face's Cu", "shortest_distances_Å": {"its O to the face's Cu": 2.02, "its Cu to the face's Cu": 2.55}, "its_most_stretched_bond": "Cu–N, by 16%", "bader_charge_of_the_bound_molecule_e": -0.39, "binding_energy_eV": {"r²SCAN+rVV10": -2.65, "rev-vdW-DF2": -2.21, "optB88-vdW": -2.45, "spread": "0.44 eV (17%)"}, "vibrations": "calculated", "desorption": {"log10_prefactor_per_second_at_250_C": 18.5, "log10_rate_constant_per_second": {"r²SCAN+rVV10": [-12.7, -6.7, -2.7], "rev-vdW-DF2": [-7.4, -2.4, 0.9], "optB88-vdW": [-10.3, -4.7, -1.0], "spread": [5.3, 4.3, 3.6]}}}, "fastest_reaction_by_r²SCAN+rVV10_at_250_C": {"equation": "Cu(dmap)₂ → Cu(dmap)* + dmap*", "doubts": ["Some of these results are doubtful; see the notes after them."], "sort": "scission of its Cu–dmap bond", "lengths_at_its_top_Å": {"Cu–O, parting": 2.45, "Cu–N, parting": 2.14}, "bader_charge_of_the_gas's_atoms_at_its_end_e": -0.77, "barrier_eV": {"r²SCAN+rVV10": 0.47, "rev-vdW-DF2": 0.53, "optB88-vdW": 0.54, "spread": "0.07 eV (15%)"}, "top_eV": {"r²SCAN+rVV10": -2.18, "rev-vdW-DF2": -1.68, "optB88-vdW": -1.91, "spread": "0.50 eV (23%)"}, "reaction_energy_eV": {"r²SCAN+rVV10": -3.13, "rev-vdW-DF2": -2.56, "optB88-vdW": -2.79, "spread": "0.57 eV (18%)"}, "vibrations": "calculated", "log10_prefactor_per_second_at_250_C": 12.9, "notes_on_the_results": {"doubts": ["By r²SCAN+rVV10 at 250 °C its product mostly falls back, so its rate rests on the assumed further step, and would be higher if that is quicker, as when its parts move apart on the metal or one of them desorbs.", "One of its bonds parts where no saddle was located, so its saddle is that of another stage.", "Its reaction energy is that of a lower form of the product, to which no way was calculated."]}}, "log10_rate_of_the_fastest_reaction_per_site_per_second": {"r²SCAN+rVV10": [4.1, 3.6, 4.0], "rev-vdW-DF2": [3.3, 3.7, 4.1], "optB88-vdW": [3.1, 3.4, 4.1], "spread": [1.0, 0.3, 0.1]}, "other_reactions": [{"equation": "Cu(dmap)₂ → C₁₀H₂₃CuN₂O₂* + H*, by C–H scission", "doubts": ["Some of these results are doubtful; see the notes after them."], "r²SCAN+rVV10": {"reaction_energy_eV": -2.31}, "notes_on_the_results": {"doubts": ["Its reaction energy is that of a lower form of the product, to which no way was calculated."]}}], "notes_on_the_results": {"doubts": ["The lowest pose, at -2.88 eV in r²SCAN+rVV10, has one of the molecule's own bonds open. It isn't taken as the bound molecule, as a reaction's path opens such a bond on its way. That can be easy, and a molecule that settles in that pose is held more firmly, and may face higher barriers, than is given."]}}, "SiO₂": {"cell": "1.45 nm², 101 atoms before the gas, 1×1 k-points and 540 eV", "whole_molecule": {"held_by": "2 hydrogen bonds between its O and the face's H", "shortest_distances_Å": {"its O to the face's H": 1.37}, "bader_charge_of_the_bound_molecule_e": 0.2, "binding_energy_eV": {"r²SCAN+rVV10": -2.03, "rev-vdW-DF2": -1.91, "optB88-vdW": -2.25, "HSE06-D3(BJ)": -2.11, "ωB97M-V": -2.01, "spread": "0.34 eV (17%)"}, "vibrations": "calculated", "desorption": {"log10_prefactor_per_second_at_250_C": 20.0, "log10_rate_constant_per_second": {"r²SCAN+rVV10": [-3.9, 0.7, 3.8], "rev-vdW-DF2": [-2.4, 1.9, 4.8], "optB88-vdW": [-6.4, -1.4, 2.0], "HSE06-D3(BJ)": [-4.8, -0.1, 3.2], "ωB97M-V": [-3.6, 1.0, 4.0], "spread": [4.0, 3.3, 2.8]}}}, "fastest_reaction_by_r²SCAN+rVV10_at_250_C": {"equation": "O–H* + Cu(dmap)₂ → O–Cu(dmap)* + Hdmap", "sort": "exchange of its dmap with the face's O–H", "reaction_energy_with_the_by_product_in_the_gas_eV": {"r²SCAN+rVV10": -0.61, "rev-vdW-DF2": -0.71, "optB88-vdW": -0.88, "HSE06-D3(BJ)": -0.87, "ωB97M-V": -0.67, "spread": "0.27 eV (44%)"}, "desorption_barrier_of_the_by_product_eV": {"r²SCAN+rVV10": 1.17, "rev-vdW-DF2": 0.89, "optB88-vdW": 1.08, "HSE06-D3(BJ)": 1.02, "ωB97M-V": 1.24, "spread": "0.35 eV (30%)"}, "vibrations": "calculated", "notes_on_the_results": {"doubts": ["Its energy rises all the way to its products, with no transition state."]}}, "log10_rate_of_the_fastest_reaction_per_site_per_second": {"r²SCAN+rVV10": [2.5, 4.1, 4.1], "rev-vdW-DF2": [4.2, 4.1, 4.1], "optB88-vdW": [3.2, 4.1, 4.1], "HSE06-D3(BJ)": [4.1, 4.1, 4.1], "ωB97M-V": [3.4, 4.1, 4.1], "spread": [1.7, 0.0, 0.0]}}}, "inhibitor_on_the_clean_surfaces": {"Cu(111)": {"cell": "0.88 nm², 64 atoms before the gas, 4×4 k-points and 510 eV", "whole_molecule": {"held_by": "1 bond between its N and the face's Cu", "shortest_distances_Å": {"its N to the face's Cu": 2.21}, "bader_charge_of_the_bound_molecule_e": 0.06, "binding_energy_eV": {"r²SCAN+rVV10": -1.18, "rev-vdW-DF2": -0.86, "optB88-vdW": -0.96, "spread": "0.32 eV (27%)"}, "vibrations": "calculated", "desorption": {"log10_prefactor_per_second_at_250_C": 17.2, "log10_rate_constant_per_second": {"r²SCAN+rVV10": [4.3, 6.8, 8.4], "rev-vdW-DF2": [8.1, 9.8, 11.0], "optB88-vdW": [6.9, 8.9, 10.2], "spread": [3.8, 3.0, 2.6]}}}, "fastest_reaction_by_r²SCAN+rVV10_at_250_C": {"equation": "aniline → NHPh* + H*, by N–H scission", "doubts": ["Some of these results are doubtful; see the notes after them."], "sort": "scission of its N–H bond", "lengths_at_its_top_Å": {"N–H, parting": 1.62}, "bader_charge_of_the_gas's_atoms_at_its_end_e": -0.78, "barrier_eV": {"r²SCAN+rVV10": 1.25, "rev-vdW-DF2": 1.4, "optB88-vdW": 1.56, "spread": "0.31 eV (25%)"}, "reaction_energy_eV": {"r²SCAN+rVV10": -0.78, "rev-vdW-DF2": -0.26, "optB88-vdW": -0.29, "spread": "0.52 eV (67%)"}, "vibrations": "calculated", "log10_prefactor_per_second_at_250_C": 12.5, "notes_on_the_results": {"doubts": ["By r²SCAN+rVV10 at 250 °C its H could return within a second, so its rate holds only if that H is carried off.", "Its reaction energy is that of a lower form of the product, to which no way was calculated."]}}, "log10_rate_of_the_fastest_reaction_per_site_per_second": {"r²SCAN+rVV10": [0.6, 1.4, 1.3], "rev-vdW-DF2": [-3.9, -3.1, -2.5], "optB88-vdW": [-4.7, -3.7, -3.0], "spread": [5.3, 5.1, 4.3]}, "other_reactions": [{"equation": "aniline → C₆H₆N* + H*, by C–H scission", "r²SCAN+rVV10": {"reaction_energy_eV": -0.48}}]}, "SiO₂": {"cell": "1.45 nm², 101 atoms before the gas, 1×1 k-points and 540 eV", "whole_molecule": {"held_by": "1 hydrogen bond between its N and the face's H", "shortest_distances_Å": {"its N to the face's H": 1.73}, "bader_charge_of_the_bound_molecule_e": 0.11, "binding_energy_eV": {"r²SCAN+rVV10": -1.13, "rev-vdW-DF2": -1.03, "optB88-vdW": -1.3, "HSE06-D3(BJ)": -1.16, "ωB97M-V": -1.17, "spread": "0.27 eV (24%)"}, "vibrations": "calculated", "desorption": {"log10_prefactor_per_second_at_250_C": 17.4, "log10_rate_constant_per_second": {"r²SCAN+rVV10": [5.1, 7.5, 9.0], "rev-vdW-DF2": [6.3, 8.5, 9.9], "optB88-vdW": [3.1, 5.8, 7.7], "HSE06-D3(BJ)": [4.7, 7.2, 8.8], "ωB97M-V": [4.7, 7.1, 8.7], "spread": [3.2, 2.7, 2.2]}}}, "fastest_reaction_by_r²SCAN+rVV10_at_250_C": {"equation": "OH* + aniline → NHPh* + H₂O", "doubts": ["Some of these results are doubtful; see the notes after them."], "sort": "condensation of its N–H with the face's O–H group", "lengths_at_its_top_Å": {"N–H, parting": 1.34, "O–H, parting": 1.34, "Si–N, forming": 1.85, "H–O, forming": 1.18}, "barrier_eV": {"r²SCAN+rVV10": 1.66, "rev-vdW-DF2": 1.54, "optB88-vdW": 1.68, "HSE06-D3(BJ)": 1.67, "ωB97M-V": 1.8, "spread": "0.26 eV (16%)"}, "desorption_barrier_of_the_by_product_eV": {"r²SCAN+rVV10": 0.5, "rev-vdW-DF2": 0.38, "optB88-vdW": 0.46, "HSE06-D3(BJ)": 0.39, "ωB97M-V": 0.47, "spread": "0.12 eV (24%)"}, "vibrations": "calculated", "log10_prefactor_per_second_at_250_C": 11.8, "notes_on_the_results": {"doubts": ["An approximate top stands in for its transition state, so its rate is rough.", "Its top is a saddle that a separate search of ours found, and wasn't converged again here."]}}, "log10_rate_of_the_fastest_reaction_per_site_per_second": {"r²SCAN+rVV10": [-6.4, -4.9, -4.1], "rev-vdW-DF2": [-5.8, -4.7, -4.0], "optB88-vdW": [-6.5, -3.6, -3.0], "HSE06-D3(BJ)": [-6.5, -4.7, -4.0], "ωB97M-V": [-8.1, -5.9, -5.0], "spread": [2.3, 2.3, 2.0]}, "other_reactions": [{"equation": "aniline → NHPh* + H*, by N–H scission, opening one of the face's Si–O bonds", "r²SCAN+rVV10": {"reaction_energy_eV": -0.46}, "notes_on_the_results": {"doubts": ["At 250 °C its product mostly falls back."]}}]}}, "inhibitor_layers": {"Cu(111)": {"form": "a layer of C₆H₆N from aniline, held by N–Cu bonds (aniline → C₆H₆N* + ½ H₂)", "height_Å": 6.4, "bonds_to_the_face": {"N–Cu": {"for_each_molecule": 2.0, "mean_Å": 2.04}}, "share_of_the_face_hidden_from_above": 1.0, "widest_opening_from_above_Å": 0.1, "widest_opening_with_one_missing_Å": 1.8, "energy_of_adding_the_first_eV": {"r²SCAN+rVV10": -0.46, "rev-vdW-DF2": -0.1, "optB88-vdW": -0.18, "spread": "0.36 eV (78%)"}, "notes_on_the_results": {"doubts": ["At 200 °C, with the inhibitor at 100 Pa and what it gives off at 0.1 Pa, this layer's free energy is about 1.2 eV a cell above that of the clean face, by r²SCAN+rVV10 and a lone molecule's thermal terms. So it would fill only with more of the inhibitor, or less of that gas."]}}, "SiO₂": {"form": "a layer of C₆H₆N from aniline, held by N–Si bonds, in place of some of the face's OH (aniline + OH* → C₆H₆N* + H₂O)", "molecules_in_the_cell": 5, "molecules_per_nm2": 3.4, "height_Å": 3.9, "bonds_to_the_face": {"N–Si": {"mean_Å": 1.7}}, "hydrogen_bonds": {"the face's O–H to its N": {"for_each_molecule": 0.2, "mean_Å": 1.78}, "its N–H to the face's O": {"for_each_molecule": 0.2}}, "share_of_the_face_hidden_from_above": 0.81, "widest_opening_from_above_Å": 3.2, "widest_opening_with_one_missing_Å": 4.3, "energy_of_adding_the_first_eV": {"r²SCAN+rVV10": 0.11, "rev-vdW-DF2": 0.12, "optB88-vdW": -0.07, "HSE06-D3(BJ)": -0.05, "ωB97M-V": 0.0, "spread": "0.19 eV (173%)"}, "notes_on_the_results": {"doubts": ["By r²SCAN+rVV10 this form wouldn't be taken up in 100 s at 100 Pa and then stay for a second, between 100 and 300 °C, so the layer may not form.", "At 200 °C, with the inhibitor at 100 Pa and what it gives off at 0.1 Pa, this layer's free energy is about 0.4 eV a cell above that of a layer of 1 molecule, by r²SCAN+rVV10 and a lone molecule's thermal terms. So it would fill only with more of the inhibitor, or less of that gas."]}}}, "precursor_on_a_full_layer": {"Cu(111)": {"note": "These take the layer as given, though r²SCAN+rVV10 doesn't show it to stay at 350 °C.", "cell": "1.48 nm², with 212 atoms in the slab and its layer, 2×2 k-points and a cutoff of 540 eV", "whole_molecule": {"held_by": "no bond or hydrogen bond, going by distances", "shortest_distances_Å": {"its H to an inhibitor's H": 2.12}, "height_of_its_Cu_above_the_undisturbed_layer's_highest_heavy_atom_Å": 3.6, "bader_charge_of_the_bound_molecule_e": 0.03, "binding_energy_eV": {"r²SCAN+rVV10": -0.72, "rev-vdW-DF2": -0.65, "optB88-vdW": -0.96, "spread": "0.31 eV (43%)"}, "vibrations": "estimated", "desorption": {"log10_rate_constant_per_second": {"r²SCAN+rVV10": [12.0, "at once", "at once"], "rev-vdW-DF2": [12.9, "at once", "at once"], "optB88-vdW": [9.2, 11.2, 12.5], "spread": [3.7, null, null]}}}, "fastest_reaction_by_r²SCAN+rVV10_at_250_C": {"equation": "Cu(dmap)₂ → C₁₀H₂₃CuN₂O₂* + H*, by C–H scission", "doubts": ["Its way in between the inhibitors wasn't followed all the way from the gas, and may have a higher point.", "Some of these results are doubtful; see the notes after them."], "sort": "scission of one of its C–H bonds", "lengths_at_its_top_Å": {"C–H, parting": 2.16}, "vibrations": "estimated", "log10_prefactor_per_second_at_250_C": 13.6, "notes_on_the_results": {"doubts": ["By r²SCAN+rVV10 at 250 °C its H could return within a second, so its rate holds only if that H is carried off.", "Its saddle wasn't followed down to the reactants and the products.", "The search drew one of the face's own Cu atoms 6.1 Å up, and the energies include that. No barrier to that was calculated.", "The search drew one of the face's own Cu atoms 6.1 Å up in the products, and the energies include that. No barrier to that was calculated."]}}, "log10_rate_of_the_fastest_reaction_per_site_per_second": {"r²SCAN+rVV10": [-24.4, -20.1, -17.1], "rev-vdW-DF2": [-17.5, -15.0], "optB88-vdW": [-16.4, -13.6, -11.7]}}, "SiO₂": "It wasn't calculated, since this layer isn't shown to stay at any of these temperatures, by any of the methods."}, "precursor_on_a_layer_with_one_molecule_missing": {"Cu(111)": {"note": "These take the layer as given, though r²SCAN+rVV10 doesn't show it to stay at 350 °C.", "cell": "1.48 nm², with 199 atoms in the slab and its layer, 2×2 k-points and a cutoff of 540 eV", "not_searched": ["The products of scission of one of its C–H bonds didn't keep their bonds as DFT relaxed them."], "whole_molecule": {"held_by": "no bond or hydrogen bond, going by distances", "shortest_distances_Å": {"its H to an inhibitor's H": 2.05}, "height_of_its_Cu_above_the_undisturbed_layer's_highest_heavy_atom_Å": 3.2, "bader_charge_of_the_bound_molecule_e": 0.05, "binding_energy_eV": {"r²SCAN+rVV10": -0.78, "rev-vdW-DF2": -0.71, "optB88-vdW": -1.05, "spread": "0.34 eV (44%)"}, "vibrations": "estimated", "desorption": {"log10_prefactor_per_second_at_250_C": 19.3, "log10_rate_constant_per_second": {"r²SCAN+rVV10": [11.4, 12.9, "at once"], "rev-vdW-DF2": [12.2, "at once", "at once"], "optB88-vdW": [8.1, 10.3, 11.7], "spread": [4.1, null, null]}}}, "fastest_reaction_by_r²SCAN+rVV10_at_250_C": {"equation": "[C₆H₆N]* + Cu(dmap)₂ → dmap* + [C₆H₆N]Cu(dmap), where the inhibitor's group is in square brackets", "doubts": ["Some of these results are doubtful; see the notes after them."], "sort": "an attack at the N that anchors the inhibitor, with a ligand going to the face's Cu", "lengths_at_its_top_Å": {"Cu–O, parting": 2.76, "Cu–N, parting": 2.41, "Cu–N, forming": 1.95}, "vibrations": "estimated", "log10_prefactor_per_second_at_250_C": 12.3, "notes_on_the_results": {"doubts": ["Its saddle wasn't followed down to the reactants and the products.", "The surface without what leaves was built afresh from the undisturbed layer, which gave a lower form than the search's own. No path to that form was searched.", "The search drew one of the face's own Cu atoms 5.1 Å up, and the energies include that. No barrier to that was calculated.", "The search drew one of the face's own Cu atoms 5.8 Å up in the products, and the energies include that. No barrier to that was calculated."]}}, "log10_rate_of_the_fastest_reaction_per_site_per_second": {"rev-vdW-DF2": [-16.5, -14.0, -12.2], "optB88-vdW": [-10.3, -8.9, -8.0]}}, "SiO₂": "It wasn't calculated, since this layer isn't shown to stay at any of these temperatures, by any of the methods."}, "comparison": {"about": "These are calculated steps on ideal slabs, and no forecast of whether or where a film grows, even where the methods agree. A rule that we built on such steps called 22 of 50 published cases of selective deposition rightly (44%), where always saying “no selectivity” gets 25. What follows comes from the same states as the rates above. The precursor's uptake is how often an empty site gains it for at least a second. Where the bound molecule stays that long, every collision is assumed to count, less any that a calculated saddle before that state turns back. Otherwise it's the collisions times the chance of its likeliest reaction that leaves its central atom there. It has a range where a product can fall back or carry that atom off, or where the whole molecule, if it ignored its neighbours, would fill most sites but leaves within a second, as the further step that uses that state up takes a second or no time. Where r²SCAN+rVV10 has a by-product leave within that second, its calculated exit is the further step, and gives no range. By our own criterion the inhibitor stays where a lone molecule takes the layer's form within 100 s at 100 Pa, and then can't return to the gas within a second. A form that loses an H to a metal, or an acidic one to a bare metallic nitride's N or a metal's adsorbed O (whose hop to the metal is assumed), stays instead unless it's over 0.2 eV uphill in free energy, with that H adsorbed or gone as H₂ at 0.1 Pa, and always where we lack the H's energy. The layer is then taken to be complete, unless heat removes one of its molecules, or takes one over the top of a scission on a metal (other than a β hydrogen's), within a second, which may only thin it, and the precursor then has no rate. Nor has it where a form that wouldn't last crosses such a top, or loses one of two fragments other than H, sooner than it returns to the gas. Otherwise, where no form stays the surface is taken to be clean, though a few molecules may still break there, and where only another form does, whose layer wasn't calculated, the precursor has no rate. A layer is full by our own cut-off on what a further molecule gains, and a missing molecule's site is as it was before the inhibitor came. Further bonds, cross-links and reactions of a molecule's leftover ligands are left out, and only a few sorts of loss were searched. A form that has given off a by-product is assumed not to return, though on a hydroxylated oxide it might, by taking a neighbouring OH's proton.", "the_inhibitor's_fate": {"Cu(111)": {"note": "These leave out its decomposition, which has no calculated rate.", "r²SCAN+rVV10": ["stays but may not fill its layer", "stays only if its by-product can't return", "doesn't stay"], "rev-vdW-DF2": ["doesn't stay", "doesn't stay", "doesn't stay"], "optB88-vdW": ["doesn't stay", "doesn't stay", "doesn't stay"]}, "SiO₂": {"r²SCAN+rVV10": ["reacts too slowly to stay", "reacts too slowly to stay", "reacts too slowly to stay"], "rev-vdW-DF2": ["reacts too slowly to stay", "reacts too slowly to stay", "reacts too slowly to stay"], "optB88-vdW": ["reacts too slowly to stay", "reacts too slowly to stay", "reacts too slowly to stay"], "HSE06-D3(BJ)": ["reacts too slowly to stay", "reacts too slowly to stay", "reacts too slowly to stay"], "ωB97M-V": ["reacts too slowly to stay", "reacts too slowly to stay", "reacts too slowly to stay"]}}, "log10_of_the_precursor's_uptake_on_Cu(111)_over_that_on_SiO₂": {"without the inhibitor": {"r²SCAN+rVV10": [0.0, 0.0, 0.0], "rev-vdW-DF2": [0.0, 0.0, 0.0], "optB88-vdW": [0.0, 0.0, 0.0], "spread": [0.0, 0.0, 0.0]}}, "at_250_C": {"the inhibitor": "By r²SCAN+rVV10, on Cu(111) the inhibitor stays only if its by-product can't return, and on SiO₂ it reacts too slowly to stay. On Cu(111) the layer's form lasts only if the H that it loses is carried off. On Cu(111) the full layer's free energy is about 1.7 eV a cell above that of the clean face, with its by-product at 0.1 Pa, so it may not fill. On Cu(111) no rate is given for the layer's loss by heat or H₂. On SiO₂ the inhibitor would react in about 10^4.9 s, so a longer dose or a slightly lower barrier would leave some of it. On SiO₂ the inhibitor's own barrier is rough, as its top is no saddle. By rev-vdW-DF2 and optB88-vdW, on Cu(111) it doesn't stay. The film's own surface is like Cu(111), so in this model further doses of the inhibitor would fare on the film as they do there.", "without the inhibitor": "By r²SCAN+rVV10, on Cu(111) the precursor binds by 2.7 eV and stays, and is assumed to be taken up at every collision, which is an upper limit, as any barrier on its way in is left out. On SiO₂ the precursor is taken up by reacting (O–H* + Cu(dmap)₂ → O–Cu(dmap)* + Hdmap), at about 10^4 s⁻¹. Its calculated uptake is within tenfold on the two by all 3 methods. It's over 1 s⁻¹ on both by all 3 methods."}}, "run_times": {"about": "Measured hours of all the calculations that this pair draws on, most of which other records share. A card is a GPU.", "programs": ["dft", "dft", "PET-MAD-S 1.6.0", "simple-dftd3 1.7"], "r²SCAN+rVV10": {"core_hours": 3492.68}, "rev-vdW-DF2": {"core_hours": 247.0}, "optB88-vdW": {"core_hours": 281.48}, "HSE06-D3(BJ)": {"core_hours": 11.57, "card_hours": 0.09}, "ωB97M-V": {"core_hours": 34.1, "card_hours": 0.17}, "searches, and other runs": {"core_hours": 767.41, "card_hours": 0.24}}}